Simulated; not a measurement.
{"formula": "In2NbCl6", "space_group": "P2_1/c", "property": "magnetic ground state among collinear orders", "method": {"name": "r²SCAN+rVV10", "program": "dft", "known_error": "On insulators without a U in our tests, it told rightly whether a magnet has a net moment or is an antiferromagnet in 124 of 135, missed measured ordered moments by 0.4 μB on average, and gave an order to 9 of 22 that really have none. Its competing phases and elements may have used any of our builds. Put on one zero, their energies agreed within 0.13 meV per atom in nine of ten, but about one magnetic run in fifty ended in another state."}, "notes": ["The moments are spins alone, and a site's is that within a sphere whose radius is about 0.4 of its atom's shortest bond. That holds only a third to three quarters of a 4d or 5d ion's spin.", "Without a U, the gap in r²SCAN+rVV10 of a compound with moments on an open d shell can be several times too narrow."], "caution": "Some of these results are doubtful; see the notes after them.", "structure": {"cell": {"a": 6.82, "b": 6.76, "c": 12.312, "beta": 122.67}, "sites": [["In", "4e", 0.2649, 0.0306, 0.7637], ["Nb", "2a", 0, 0, 0], ["Cl", "4e", 0.2079, -0.0023, 0.2358], ["Cl", "4e", 0.2075, 0.712, 0.0083], ["Cl", "4e", 0.3047, 0.2028, 0.0104]], "relaxed_in": "r²SCAN+rVV10", "starting_structure": "a calculated one from the Alexandria database"}, "values": {"magnetic_order": "antiferromagnetic", "kind_of_order_is_decided_in_this_method": false, "net_moment_μB_per_formula_unit": 0.0, "site_moments_μB": {"Nb": [0.61, -0.61]}, "list_of_orders": [{"order": "the ground state's order (spins opposed in none of the Nb–Nb pairs at 6.76 Å, all at 6.82 Å and none at 7.02 Å)", "energy_meV_per_magnetic_atom": -0.5}, {"order": "parallel spins", "energy_meV_per_magnetic_atom": 0}, {"order": "spins opposed in all of the Nb–Nb pairs at 6.76 Å, all at 6.82 Å and half at 7.02 Å", "energy_meV_per_magnetic_atom": 0.8}, {"order": "spins opposed in none of the Nb–Nb pairs at 6.76 Å, all at 6.82 Å and half at 7.02 Å", "energy_meV_per_magnetic_atom": 1.0}]}, "ground_state": {"method": "r²SCAN+rVV10", "program": "dft", "energy_above_hull_meV_per_atom": 47}, "notes_on_the_results": {"notes": ["By their coarse meshes of k-points, the list's energies can be several meV off.", "The crystal's relaxation moved far from the starting structure.", "The magnetic order is undecided, since the lowest states are too close to rank with confidence. One of them has a net moment of 1.0 μB per formula unit, and the values are for another. Spins are parallel out to 6.76 Å, and opposed in all of the Nb–Nb pairs at 6.82 Å and in none at 7.02 Å. The spins form alternating (100) layers, 5.7 Å apart. With its spins parallel, the net moment is 1.00 μB per formula unit, which counts the spin outside the spheres too.", "This is the lowest state found from 14 collinear starts. The list's distances and energies, per Nb, are from rougher runs with fewer k-points, on the structure relaxed from parallel spins. With the full k-points, and relaxed only where that promised a gain, this state lies 0.5 meV per Nb below parallel spins. Relaxing this order promised next to no gain, so its structure is the one to which the parallel start relaxed. The gap depends on the order: in r²SCAN+rVV10 and on the same k-points, another state, with a net moment of 1.0 μB per formula unit, has a gap that is 0.23 eV narrower. The list leaves out further states, from +2.2 up."]}}